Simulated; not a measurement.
{"formula": "BaMgSn", "space_group": "P4/nmm", "property": "orbital make-up of the electronic states", "method": {"name": "r²SCAN, with Löwdin's projections of the states", "program": "our DFT code", "known_error": "In our tests on 61 crystals, our DFT code and VASP agreed within 0.05 eV on a centre and 1 point on a share nine times in ten, but another choice of orbitals often changes a share by 10 to 60% of itself, and typically moves a centre by 0.1 eV, or by 0.3 for an early metal's d and 0.7 for a metal's p."}, "notes": ["Our DFT code projects the states on free atoms' orbitals, made orthogonal by Löwdin's method, and our own script averages over energy, so counts and shares are approximate.", "A shell's centre is the mean energy of the middle 80% of its filled states, over all its element's atoms, and its marks are the means around their 10% and 90% points. Its count includes its share of the bonds, so a formally empty shell has one too.", "Energies are from the Fermi level, and states are counted down to −17 eV. A shell may have gaps between its marks, so its centre is a mean and needn't be a level. Weight in a distant band can pull a mark far out, and the centre too.", "Densities of states are of both spins, and are converged to about 5%, except beside narrow peaks and in dips. Those at the Fermi level are averaged over about 0.1 eV, so beside a steep edge they take in its tail.", "The rest of the states lies in shells that aren't named, such as most elements' outer s, or in no orbital, as between the atoms. Most metals' empty p shells aren't projected on, so their neighbours' counts and shares take in part of that weight.", "The empty d shell of Ba is projected on for the shares, and not for the counts.", "The d shell of Ba is wide enough to take in part of the neighbours' states, so its weight at the Fermi level can be too high.", "These states are calculated without spin–orbit coupling, which would split Ba 5p and Sn 5p."], "caution": "The crystal's structure or ground state is in some doubt; see the notes after the results.", "values": {"filled_shells": {"Ba 5p": {"electrons_per_atom": 6.0, "centre_eV": -14.33, "lower_mark_eV": -14.5, "upper_mark_eV": -14.2}, "Sn 5s": {"electrons_per_atom": 1.7, "centre_eV": -7.22, "lower_mark_eV": -7.9, "upper_mark_eV": -5.0}, "Sn 5p": {"electrons_per_atom": 4.4, "centre_eV": -1.8, "lower_mark_eV": -3.4, "upper_mark_eV": -0.8}}, "states_at_the_fermi_level_per_eV_per_atom": 0.087, "mean_states_per_eV_per_atom_in_ranges_from_the_fermi_level": {"−1.5 to 0 eV": 0.55, "−0.3 to 0 eV": 0.079, "0 to 0.3 eV": 0.071, "0 to 1.5 eV": 0.48}, "shares_at_the_fermi_level_percent": {"Sn 5p": 58, "Ba 5d": 32, "the rest": 10}, "states_at_the_fermi_level_per_eV_per_atom_of_its_element": {"Ba 5d": 0.082, "Sn 5s": 0.001, "Sn 5p": 0.15}}, "structure": {"origin_choice": 2, "cell": {"a": 4.938, "c": 8.185}, "sites": [["Ba", "2c", 0.25, 0.25, 0.3315], ["Mg", "2a", 0.75, 0.25, 0], ["Sn", "2c", 0.25, 0.25, 0.789]], "relaxed_in": "r²SCAN", "starting_structure": "a calculated one from the Alexandria database"}, "ground_state": {"method": "r²SCAN", "program": "our DFT code", "energy_above_hull_meV_per_atom": 0, "magnetic_order": "none"}, "notes_on_the_results": {"notes": ["Within 1.5 eV of the Fermi level the density of states, per eV and atom and averaged over about 0.1 eV, is highest (1.40) at the lower end of that range. Within 1.5 eV of the Fermi level it is lowest (0.068) at −0.10 eV.", "The remaining notes are on the crystal's structure and ground state.", "Learned potentials relaxed some other structures of this formula and put them higher, and DFT didn't calculate them, so one may still be lower."]}, "run_times": {"this_property": ["Our DFT code, r²SCAN single point with density of states, 2 runs (6 atoms, 245 k-points, 1,352-point k-mesh for the density of states): 35 to 36 s each on 4 vCPUs (AMD EPYC).", "Of these, the runs added for the analysis of the shells (methods run: r²SCAN) used 2.4 vCPU-minutes.", "Of these, the runs added for the analysis of the Fermi level (methods run: r²SCAN) used 2.3 vCPU-minutes.", "A calculation may also rest on runs that weren't added for it."]}}